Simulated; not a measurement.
{"formula": "SrIrAl2", "space_group": "R-3m", "property": "optical response and colour of a metal", "method": {"name": "r²SCAN", "program": "dft", "known_error": "In our tests on 21 metals, its reflectance near 633 nm missed the measured one by 4 percentage points in the median, but by 19 to 28 in copper, TiN and AuAl₂, and in an earlier test by 38 in VN."}, "notes": ["The spectrum is that of independent particles, without local fields or spin–orbit coupling. The free electrons' damping isn't calculated, but taken as 0.1 eV. The transitions between bands are smeared by 0.1 eV, and their lifetimes, which would smooth peaks and dips, are left out.", "The lowest plasmon is taken as the first energy at which ε₁ rises through zero with an ε₂ under 2, or under 5 if that zero is sharp. The strongest peak of energy loss can lie far higher."], "structure": {"cell": {"a": 4.291, "c": 16.988}, "sites": [["Sr", "3a", 0, 0, 0], ["Ir", "3b", 0, 0, 0.5], ["Al", "6c", 0, 0, 0.1943]], "relaxed_in": "r²SCAN", "starting_structure": "a calculated one from the Alexandria database"}, "values": {"unscreened_plasma_energy_of_free_electrons_eV": 4.64, "least_unscreened_plasma_energy_over_polarisations_eV": 1.08, "polarisation_of_plasmon_and_onset": "across c", "lowest_plasmon_eV": 3.81, "interband_onset_eV": 0.59, "width_of_clear_window_above_plasmon_eV": 0.0, "reflectance_percent": {"450 nm": 43, "550 nm": 54, "633 nm": 58, "650 nm": 58}, "permittivity_at_633_nm": {"ε1": -5.2, "ε2": 11}, "interband_ε2": {"0.5 eV": 0.1, "0.75 eV": 4.3, "1 eV": 18, "1.25 eV": 29, "1.5 eV": 19, "2 eV": 10, "3 eV": 6.3, "5 eV": 5.5}, "plasmonic_quality_−ε1/ε2_at_633_nm": 0.47, "colour_CIELAB": {"L*": 79, "a*": 0, "b*": 11, "C*": 11}, "sunlight_absorbed_by_an_opaque_piece_percent": 46, "daylight_through_a_10_nm_film_percent": 38, "width_of_hyperbolic_range_eV": 0.44, "absorption_of_a_small_sphere_in_water_um2_per_um3": {"400 to 700 nm": 25, "700 to 1350 nm": 4.2}, "mean_interband_ε2_from_800_to_2500_nm": 15}, "ground_state": {"method": "r²SCAN", "program": "dft", "energy_above_hull_meV_per_atom": 26, "magnetic_order": "none"}, "notes_on_the_results": {"notes": ["A reflectance is a flat surface's at normal incidence, and the colour is that of its mirror reflection in daylight. They and ε are means over polarisations. The film is free-standing, and the sunlight is AM1.5G. The sphere is far smaller than the wavelength, and a value for a range is a mean over photon energy.", "The crystal is so anisotropic that the film is calculated from the whole tensor of ε, and not from its mean. The film's value is the daylight that passes through flat grains which are much wider than the wavelength, averaged over all their orientations, for unpolarised light that falls face on. A single crystal 10 nm thick would pass 34 to 41%, depending on its orientation. A film whose grains are far smaller than its thickness would pass 39%, by Bruggeman's effective medium. We haven't tested either model of the grains against a measured film, and grains of a size between them can give a value outside both.", "The free electrons' plasma energy is 4.64 eV (5.6 across c and 1.1 along c). The plasmon is given for light polarised across c, where the crystal conducts best. That polarisation's ε₁ first rises through zero at 0.92 eV, but with an ε₂ of 19 that is too damped to count as a plasmon. The lowest zero that is sharp, or has little loss, is the plasmon at 3.81 eV. By axis, the lowest plasmons are: 3.81 eV (a zero at 0.92 eV is too damped) across c and none under 8 eV (a zero at 0.30 eV is too damped) along c.", "Up to 8 eV, the mean ε₂ of the transitions between bands has local peaks of 29 at 1.2 eV and 6.3 at 5.8 eV. For light polarised across c, the ε₂ of the transitions between bands first reaches 1 at 0.59 eV. It is over 1 at the plasmon, so no clear window, in which it would stay under 1, opens there.", "At 633 nm, by axis, ε is −12 + 13i across c and 8.7 + 7.6i along c. Depending on the polarisation, it reflects 70% across c and 33% along c, a contrast of 37 points.", "Between 0.5 and 5 eV, a small sphere of it in water absorbs with its most prominent peak at 3.55 eV, where its cross-section for each volume is 72 μm² per μm³ and ε is −2.2 + 3.5i for the polarisation that absorbs most. The sphere's plasmon needs ε₁ near −3.5 and a small ε₂.", "From 0.35 eV to 0.79 eV the crystal is hyperbolic: ε₁ is negative for one polarisation and positive for another, and in both larger in size than ε₂. The loss matters least at 0.52 eV, where ε is −86 + 22i across c and 8.4 + 0.82i along c. Its lower end is set by the positive ε₁, and just beyond it ε is 2.6 + 2.7i along c. Its upper end is set by the negative ε₁, and just beyond it ε is −14 + 14i across c.", "The remaining notes are on the crystal's structure and ground state.", "The crystal lies 26 meV per atom above another structure of this formula, one built by analogy with a form of SrIrIn₂, in space group Cmcm."]}, "run_times": {"this_property": ["r²SCAN single point with independent-particle optics (4 atoms, 700 k-points, 175-point k-mesh for the optics, 54 bands, k·p interpolation between the k-points): 44 s on 4 vCPUs (Intel Xeon)."]}}